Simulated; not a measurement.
{"material": "amorphous SiO₂/largely crystalline HfO₂ with an oxide layer of 50% Gd and 50% Sc, at 3.6×10¹⁴ cations/cm²", "family": "thinner and thicker dipole layers between amorphous silica and largely crystalline hafnia", "design": {"dopant": "Gd", "codopant": "Sc", "share": 50, "cations": 4}, "added_cations_1e14_per_cm2": {"Gd": 1.81, "Sc": 1.81}, "method": "Learned potentials made this structure. NEP89 quenched the two films, and PET-MAD relaxed them, and then, with every mass set to 25 u, melted the middle of the stack at 5000 K, held it at 3200 K for 4.5 ps, cooled it to 1400 K in 9 ps and then to 100 K, and relaxed it. r²SCAN in VASP at 420 eV (PAW, Γ point, dipole correction) then relaxed it for up to 12 steps, towards 0.12 eV/Å. Atoms tagged 0 stayed where the potentials put them, and those tagged 2 moved as one body. A threshold shift is the vacuum step of a blank, which is the same stack with a layer of HfO₂, less this stack's. The learned potential is poor for open 4f shells, so it melted Y in place of Gd, and only the DFT relaxation tells the two apart. There Gd is trivalent, with its 4f electrons held in the core, so their levels are left out of the gap. Our DFT code has no PAW file of Eu, Gd or Yb with 4f in the core, so VASP calculated these cells. The undoped ones are our DFT code's. The blank's layer has as many cations as this one. What HSE06 adds to the blank is taken from a blank with eight. No cell was tested for whether bonds still join the silica to the hafnia.", "check_against_measurements": "At this dose the method failed its check. With La, Al and Y, mean shifts from the blank were 0.165 V off, where predicting no shift gives 0.166, though the three came out in the measured order. From the stack with no layer, which wasn't the check's zero, they were 0.05 V off. The measured values were interpolated or scaled from other doses, and the other elements and quantities are unchecked at this one. Measured with Gd alone, in other stacks: about −0.35 V from a cap of unknown dose, though +0.11 V without the gate's silicon overlayer (Caraveo-Frescas et al., Applied Physics Letters, 2012). Measured with Sc alone, in other stacks: −0.05 V for a whole film of its oxide, with fixed charge taken out (Adachi et al., ECS Transactions 11(4), 157, 2007).", "limits": "There is no silicon channel, gate metal or fixed charge, and the layer was put at the interface by hand. The potentials have no explicit long-range electrostatics. PET-MAD's energies favour large dipoles more than r²SCAN's do, so it probably exaggerates differences between layers. The slab's free faces can set its gap. The melt's height is fixed by an assumed volume for each oxide, which the added thickness mostly repeats.", "note": "This is one small glass. Its step scatters from glass to glass by 0.6 to 1.2 V, depending on the layer, so only the mean of many is a prediction. A state's shares are of its weight inside VASP's PAW spheres, and another division would give other shares.", "zero_of_the_shifts": "The blank only adds HfO₂ to HfO₂, which should shift nothing, yet its vacuum step lies 0.21 ± 0.05 V from that of the stack with no layer, for an unknown cause. So the zero of these shifts is unsure by about that much, and those from the blank were mostly more negative than the measured ones. This layer's mean shift is negative from the blank and positive from the stack with no layer, so the calculation doesn't show which way it moves a threshold.", "threshold_shift_of_all_cells_V": {"mean": -0.132, "standard_error": 0.083, "cells": 128, "mean_from_the_stack_with_no_layer": 0.081}, "r2SCAN": {"vacuum_step_hafnia_less_silica_eV": -0.591, "slab_gap_eV": 4.418, "highest_filled_state_shares": {"O": 0.95, "Si": 0.0, "Hf": 0.05, "Gd": 0.0, "Sc": 0.0}, "lowest_empty_state_shares": {"O": 0.1, "Si": 0.02, "Hf": 0.23, "Gd": 0.03, "Sc": 0.62}, "threshold_shift_V": -0.831, "largest_force_left_eV_per_angstrom": 0.067, "dopants": {"Gd": {"effective_coordination_number": 4.1, "oxygen_bond_angstrom": 2.219, "share_of_its_oxygens_on_Si": 0.89, "share_of_its_oxygens_on_Hf": 0.22}, "Sc": {"effective_coordination_number": 4.33, "oxygen_bond_angstrom": 2.072, "share_of_its_oxygens_on_Si": 0.78, "share_of_its_oxygens_on_Hf": 0.44}}, "Si_O_Si_bridges": 41, "oxygens_on_one_Si": 14, "O_O_bonds": 0}, "HSE06_on_that_structure": {"slab_gap_eV": 5.447}, "structure_from_the_learned_potentials": {"cell_angstrom": [10.5, 10.5, 28.0], "elements": "O Si Si Si O O O Si O O O O O O O Si O O Si Si O O Si O O Si O O Si O Si O Si O Si O O O Si O O O O O Si Si O O O Si O O O O Si O O Si O O O O O Si O Si O Si Si Si O O O O Hf O O O Hf Hf O Hf O Hf Hf O O Hf O O O O Hf O O O O Hf Hf O O O Hf O O Hf O O O O Hf O Hf Hf O O Hf Hf Hf O O O O O O O O O Hf O O Hf Hf Hf Hf O O O O Hf O O O O O O Gd Sc Sc O Gd O O O", "tags": "0001010110010101001110110111000101111000000100001001010101111010110001011212121111122222121211121222222211212221121212112122121111212212112221111111111111", "positions_angstrom": [[7.743, 0.365, 5.791], [9.655, 6.299, 8.41], [7.18, 1.645, 6.666], [8.613, 6.45, 11.565], [1.966, 5.513, 5.994], [2.433, 3.444, 9.897], [10.245, 7.582, 7.625], [2.431, 9.725, 10.556], [7.152, 9.928, 10.274], [6.762, 8.245, 5.597], [7.498, 1.3, 8.244], [10.1, 9.119, 13.812], [8.402, 5.485, 7.76], [5.85, 2.192, 13.552], [0.429, 5.288, 8.332], [0.072, 10.058, 12.606], [3.124, 0.401, 7.018], [3.268, 7.054, 7.756], [9.723, 8.369, 15.178], [3.917, 6.449, 13.894], [7.525, 5.326, 12.018], [9.973, 4.476, 6.04], [3.786, 7.233, 11.043], [3.75, 7.902, 14.842], [5.882, 6.712, 7.584], [0.697, 2.508, 12.912], [7.958, 7.933, 11.789], [6.915, 10.26, 12.678], [1.796, 0.036, 7.888], [5.55, 1.588, 6.467], [4.544, 6.226, 8.342], [1.243, 9.434, 11.656], [3.195, 3.532, 8.434], [9.238, 6.472, 10.004], [7.87, 9.524, 11.636], [9.316, 10.235, 11.61], [9.864, 6.232, 12.622], [1.057, 1.199, 8.782], [6.973, 10.341, 8.793], [4.412, 6.795, 5.458], [4.245, 4.676, 7.96], [9.366, 8.758, 5.606], [4.045, 2.17, 8.543], [2.639, 0.852, 10.757], [7.913, 9.271, 6.186], [8.308, 4.665, 6.362], [7.144, 5.593, 5.559], [2.264, 9.379, 8.933], [2.422, 5.882, 13.836], [2.872, 6.86, 6.178], [5.365, 10.351, 8.435], [4.741, 6.555, 9.902], [7.734, 9.245, 7.835], [3.727, 8.868, 10.951], [6.051, 6.814, 5.972], [0.538, 2.528, 11.234], [7.751, 3.126, 6.336], [6.399, 0.657, 13.88], [7.437, 0.543, 15.054], [2.588, 0.081, 14.948], [0.392, 0.985, 13.316], [1.903, 3.441, 7.422], [10.398, 3.759, 13.55], [0.908, 4.65, 6.899], [3.534, 2.32, 16.565], [3.844, 9.526, 15.068], [0.64, 10.018, 6.917], [0.274, 8.526, 6.426], [4.538, 0.976, 7.585], [1.64, 1.997, 10.136], [1.712, 7.989, 5.788], [4.497, 6.988, 12.475], [7.762, 4.273, 14.9], [2.324, 5.678, 20.721], [10.068, 2.138, 18.396], [10.297, 2.183, 20.514], [8.829, 5.533, 16.76], [2.324, 9.179, 20.724], [4.899, 2.209, 18.411], [4.801, 5.75, 18.36], [1.448, 9.166, 17.124], [10.055, 5.599, 18.414], [8.967, 7.475, 18.437], [3.79, 9.177, 22.121], [6.454, 0.434, 21.02], [7.57, 2.185, 20.722], [5.042, 5.683, 20.537], [6.454, 7.432, 21.02], [1.055, 2.155, 16.96], [5.085, 0.431, 22.494], [0.43, 7.35, 15.528], [7.9, 3.934, 22.538], [10.26, 9.187, 18.346], [6.213, 3.935, 18.823], [0.948, 3.886, 18.915], [7.567, 9.184, 20.725], [6.26, 5.721, 16.948], [3.79, 2.177, 22.122], [9.047, 2.182, 22.102], [10.339, 7.433, 22.469], [7.899, 0.435, 22.537], [10.295, 5.682, 20.514], [3.789, 5.677, 22.119], [5.042, 9.183, 20.538], [0.981, 7.256, 18.74], [2.318, 0.489, 17.193], [2.642, 7.427, 22.538], [8.988, 0.318, 18.515], [2.642, 3.928, 22.537], [5.085, 7.429, 22.495], [1.21, 0.428, 21.002], [8.751, 2.232, 16.85], [2.01, 7.131, 16.924], [1.21, 3.927, 21.0], [3.676, 0.546, 18.658], [2.642, 0.427, 22.542], [7.518, 3.89, 17.108], [9.047, 5.681, 22.102], [2.253, 3.864, 17.33], [3.693, 3.898, 18.713], [10.34, 3.929, 22.47], [0.899, 5.338, 16.883], [10.338, 0.432, 22.47], [5.085, 3.931, 22.496], [6.176, 7.416, 18.881], [5.043, 2.184, 20.539], [6.233, 0.477, 18.818], [8.398, 7.384, 15.053], [5.026, 9.182, 18.4], [3.711, 7.576, 18.207], [2.325, 2.176, 20.724], [7.534, 7.304, 17.038], [1.209, 7.428, 21.0], [9.046, 9.182, 22.102], [7.541, 0.534, 17.044], [7.569, 5.683, 20.723], [6.227, 2.201, 16.884], [8.909, 3.909, 18.676], [7.9, 7.432, 22.536], [6.454, 3.933, 21.02], [10.295, 9.182, 20.514], [4.972, 5.272, 14.273], [0.961, 0.44, 18.86], [6.598, 9.11, 17.013], [9.303, 9.33, 16.45], [4.929, 10.42, 14.22], [1.301, 5.244, 12.168], [6.502, 4.335, 13.434], [9.402, 5.393, 14.667], [2.264, 2.911, 13.146], [3.724, 1.994, 14.383], [4.096, 9.741, 16.643], [3.375, 5.546, 16.812], [2.34, 6.574, 10.934]]}, "structure_after_r2SCAN": {"cell_angstrom": [10.5, 10.5, 28.0], "elements": "O Si Si Si O O O Si O O O O O O O Si O O Si Si O O Si O O Si O O Si O Si O Si O Si O O O Si O O O O O Si Si O O O Si O O O O Si O O Si O O O O O Si O Si O Si Si Si O O O O Hf O O O Hf Hf O Hf O Hf Hf O O Hf O O O O Hf O O O O Hf Hf O O O Hf O O Hf O O O O Hf O Hf Hf O O Hf Hf Hf O O O O O O O O O Hf O O Hf Hf Hf Hf O O O O Hf O O O O O O Gd Sc Sc O Gd O O O", "tags": "0001010110010101001110110111000101111000000100001001010101111010110001011212121111122222121211121222222211212221121212112122121111212212112221111111111111", "positions_angstrom": [[7.743, 0.365, 5.791], [9.655, 6.299, 8.41], [7.18, 1.645, 6.666], [8.712, 6.265, 11.559], [1.966, 5.513, 5.994], [2.44, 3.432, 9.908], [10.245, 7.582, 7.625], [2.59, 9.68, 10.525], [7.244, 9.808, 10.225], [6.762, 8.245, 5.597], [7.498, 1.3, 8.244], [10.335, 8.806, 13.728], [8.402, 5.485, 7.76], [6.113, 1.856, 13.607], [0.429, 5.288, 8.332], [0.227, 9.819, 12.559], [3.124, 0.401, 7.018], [3.268, 7.054, 7.756], [10.036, 8.039, 15.107], [4.129, 6.141, 13.766], [7.684, 5.074, 11.954], [9.973, 4.476, 6.04], [3.909, 7.204, 11.029], [3.926, 7.484, 14.854], [5.882, 6.712, 7.584], [0.846, 2.276, 12.936], [7.998, 7.724, 11.779], [7.272, 10.164, 12.586], [1.796, 0.036, 7.888], [5.55, 1.588, 6.467], [4.544, 6.226, 8.342], [1.524, 9.351, 11.706], [3.195, 3.532, 8.434], [9.295, 6.411, 9.995], [8.049, 9.304, 11.516], [9.567, 9.845, 11.427], [10.014, 6.018, 12.537], [1.057, 1.199, 8.782], [6.973, 10.341, 8.793], [4.412, 6.795, 5.458], [4.245, 4.676, 7.96], [9.366, 8.758, 5.606], [4.045, 2.17, 8.543], [2.765, 0.818, 10.673], [7.913, 9.271, 6.186], [8.308, 4.665, 6.362], [7.144, 5.593, 5.559], [2.264, 9.379, 8.933], [2.665, 5.516, 13.63], [2.872, 6.86, 6.178], [5.365, 10.351, 8.435], [4.831, 6.493, 9.888], [7.734, 9.245, 7.835], [3.914, 8.833, 10.844], [6.051, 6.814, 5.972], [0.628, 2.412, 11.262], [7.751, 3.126, 6.336], [6.675, 0.319, 13.878], [7.705, 0.077, 15.031], [2.886, -0.335, 14.87], [0.376, 0.774, 13.272], [1.903, 3.441, 7.422], [10.635, 3.562, 13.582], [0.908, 4.65, 6.899], [3.925, 1.874, 16.49], [4.15, 9.122, 14.979], [0.64, 10.018, 6.917], [0.274, 8.526, 6.426], [4.538, 0.976, 7.585], [1.7, 1.935, 10.131], [1.712, 7.989, 5.788], [4.632, 6.942, 12.446], [8.063, 3.928, 14.837], [2.751, 5.229, 20.577], [10.472, 1.709, 18.271], [10.724, 1.733, 20.37], [9.185, 5.133, 16.695], [2.752, 8.729, 20.58], [5.303, 1.771, 18.296], [5.187, 5.306, 18.237], [1.87, 8.73, 17.023], [10.475, 5.176, 18.287], [9.397, 7.069, 18.311], [4.217, 8.728, 21.977], [6.882, -0.015, 20.875], [7.997, 1.736, 20.578], [5.469, 5.234, 20.393], [6.882, 6.983, 20.876], [1.458, 1.726, 16.851], [5.512, -0.018, 22.35], [0.728, 6.98, 15.429], [8.328, 3.485, 22.394], [10.674, 8.765, 18.231], [6.628, 3.492, 18.707], [1.365, 3.466, 18.784], [7.994, 8.734, 20.58], [6.624, 5.265, 16.842], [4.217, 1.727, 21.977], [9.474, 1.733, 21.958], [10.766, 6.983, 22.325], [8.326, -0.014, 22.393], [10.722, 5.232, 20.37], [4.216, 5.228, 21.975], [5.469, 8.733, 20.394], [1.406, 6.81, 18.604], [2.715, 0.064, 17.12], [3.069, 6.977, 22.394], [9.414, -0.101, 18.454], [3.069, 3.478, 22.393], [5.512, 6.979, 22.35], [1.637, -0.022, 20.858], [9.145, 1.782, 16.745], [2.405, 6.712, 16.771], [1.637, 3.478, 20.855], [4.094, 0.097, 18.561], [3.069, -0.022, 22.398], [7.912, 3.436, 17.004], [9.474, 5.232, 21.958], [2.651, 3.443, 17.223], [4.106, 3.462, 18.583], [10.768, 3.48, 22.326], [1.288, 4.917, 16.737], [10.765, -0.017, 22.326], [5.512, 3.482, 22.351], [6.578, 6.954, 18.764], [5.47, 1.735, 20.394], [6.645, 0.036, 18.702], [8.704, 7.06, 15.035], [5.416, 8.753, 18.273], [4.134, 7.147, 18.04], [2.752, 1.727, 20.579], [7.885, 6.846, 17.007], [1.636, 6.979, 20.855], [9.473, 8.732, 21.958], [7.956, 0.085, 16.992], [7.996, 5.233, 20.578], [6.637, 1.77, 16.802], [9.339, 3.475, 18.534], [8.327, 6.983, 22.392], [6.882, 3.484, 20.876], [10.722, 8.733, 20.37], [5.233, 5.001, 14.066], [1.382, 0.008, 18.735], [7.006, 8.667, 16.956], [9.715, 9.035, 16.371], [5.227, 9.977, 14.075], [1.431, 5.037, 11.949], [6.786, 3.989, 13.388], [9.713, 5.112, 14.645], [2.432, 2.515, 13.133], [3.958, 1.586, 14.281], [4.508, 9.367, 16.524], [3.756, 5.11, 16.702], [2.451, 6.57, 10.9]]}, "run_times": ["melt and quench of 2 cells with the learned potential PET-MAD, 64 runs (154 atoms): 2,725 to 5,747 s each on 4 vCPUs (AMD EPYC, Intel Xeon).", "r²SCAN relaxation in VASP, 128 runs (154 atoms): 889 to 4,118 s each on 16 vCPUs (AMD EPYC, Intel Xeon).", "HSE06 single point in VASP, 4 runs (154 atoms): 1,072 to 1,148 s each on 16 vCPUs (AMD EPYC, Intel Xeon)."]}